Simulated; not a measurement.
{"formula": "Ba3CrS5", "space_group": "P6_3/mcm", "property": "relaxed structure and formation energy", "method": {"name": "r²SCAN", "program": "dft", "known_error": "On magnetic metals in our tests, it missed measured formation enthalpies by 0.08 eV per atom and volumes by 2% on average."}, "notes": ["The hull is built from a list of measured and predicted phases of these elements, in the same method. Most of those were relaxed by a learned potential and then loosely by DFT, which in a few left the potential's cell as it was.", "In our tests the cohesive energies of 22 transition metals missed by 0.4 eV per atom on average, and a compound carries its elements' errors in proportion.", "The states at the Fermi level are averaged over about 0.1 eV.", "A label such as S1 counts that element's sites, in the structure's order.", "The formation energy is relative to bcc Ba, antiferromagnetic bcc Cr and orthorhombic S₈.", "Our list of phases has no other structure of this formula, so none was compared.", "Without a U, r²SCAN can turn an insulating sulfide or selenide with moments into a metal, as r²SCAN did GaV₄S₈ in our tests, though most such metals had no gap in HSE06 either.", "r²SCAN can give a metal moments that are too large, or that the real one lacks, and can choose the wrong order."], "caution": "Some of these results are doubtful; see the notes after them.", "values": {"formation_energy_eV_per_atom": -1.86, "energy_above_hull_meV_per_atom": 73, "cohesive_energy_eV_per_atom": 4.57, "band_gap_eV": 0.0, "states_at_fermi_level_per_eV_per_atom": 0.07, "unenhanced_sommerfeld_coefficient_mJ_per_K2_per_mol_of_atoms": 0.16, "density_g_per_cm3": 4.61, "volume_Å3_per_atom": 24.97, "magnetic_order": "ferrimagnetic", "kind_of_order_is_decided_in_this_method": false, "net_moment_μB_per_formula_unit": 0.25, "dimensions_of_bonding": 3, "is_polar": false, "nearest_neighbours_Å": {"Cr–S": 2.47, "Ba–S": 3.05, "S–S": 3.05}, "neighbours": {"Ba": "9 S at 3.05 to 3.77 Å and 2 Ba at 3.75 Å", "Cr": "6 S at 2.47 Å and 2 Cr at 3.05 Å [CrS₆ octahedron, angles 86 to 94°]", "S1": "2 S at 3.05 Å and 6 Ba at 3.26 Å", "S2": "2 Cr at 2.47 Å (76° apart) and 5 Ba (2 at 3.05, 2 at 3.43 and 1 at 3.77 Å)"}, "shortest_distances_of_other_pairs_Å": {"Ba–Cr": 3.83}, "lowest_mixture_of_other_formulas": [{"formula": "BaS", "space_group": "Fm-3m", "share_of_atoms": 0.444, "formation_energy_eV_per_atom": -2.428, "structure_is_from": "the Materials Project"}, {"formula": "BaCr2S4", "space_group": "Pmmn", "share_of_atoms": 0.389, "formation_energy_eV_per_atom": -1.477, "structure_is_by_analogy": true}, {"formula": "BaS2", "space_group": "C2/c", "share_of_atoms": 0.167, "formation_energy_eV_per_atom": -1.672, "structure_is_from": "the Materials Project"}], "energy_above_that_mixture_meV_per_atom": 73}, "structure": {"cell": {"a": 9.224, "c": 6.1}, "sites": [["Ba", "6g", 0.3813, 0, 0.25], ["Cr", "2b", 0, 0, 0], ["S", "4d", "1/3", "2/3", 0], ["S", "6g", 0.7898, 0, 0.25]], "relaxed_in": "r²SCAN", "before_relaxation": {"source": "a measured one from the Crystallography Open Database", "space_group": "P6_3cm", "cell": {"a": 9.121, "c": 6.193}, "sites": [["Ba", "6c", 0.384, 0, 0], ["Cr", "2a", 0, 0, 0.241], ["S", "4b", "1/3", "2/3", 0.305], ["S", "6c", 0.2122, 0, 0.488]]}}, "measured": ["The calculation began from the structure of COD 1533192 (Fukuoka et al., Journal of Solid State Chemistry 176, 206, 2003)."], "notes_on_the_results": {"notes": ["DFT reaches this structure both by itself and after a learned potential has taken the relaxation's first steps. No distortion of lower symmetry was looked for, except any that an order of spins or orbitals brings, so the crystal may be unstable against one.", "Another order lies about as low in the rougher runs, and the net moment is small, so the kind of order isn't decided.", "The crystal's relaxation began in space group P6_3cm with 18 atoms in the primitive cell, and ended within 0.03 Å of the higher symmetry of space group P6_3/mcm.", "The relaxed crystal is itself among the listed phases, one from the Materials Project, and the Materials Project or the COD lists a sample in that entry's space group, which needn't be the relaxed crystal's."]}, "run_times": {"relaxation_and_ground_state": ["The learned potential PET-OMat, first guess at the structure, which DFT may not use (18 atoms): 10 s on 4 vCPUs (Intel Xeon).", "r²SCAN single point, 8 runs (18 atoms): from 20 s (175 k-points, light settings) to 2.5 min (288 k-points, spin-polarised, light settings) on 4 vCPUs, summing to 11 min.", "r²SCAN single point, 3 runs (spin-polarised): from 8 s (36 atoms, 100 k-points, light settings) to 12 s (36 atoms, 126 k-points, light settings) on one H100 GPU, summing to 28 s.", "r²SCAN single point, 2 runs (36 atoms, spin-polarised, light settings): 86 s (126 k-points) and 4.1 min (144 k-points) on 16 vCPUs (AMD EPYC).", "r²SCAN relaxation, 3 runs (18 atoms, spin-polarised): from 43 s (96 k-points, 2 steps) to 2.2 min (288 k-points, 4 steps) on 16 vCPUs (AMD EPYC), summing to 4.0 min.", "r²SCAN relaxation, 3 runs (spin-polarised): from 5.0 min (18 atoms, 96 k-points, 7 steps) to 7.0 min (18 atoms, 45 k-points, 6 steps) on 4 vCPUs (Intel Xeon), summing to 18 min.", "r²SCAN relaxation, 6 runs (spin-polarised): from 16 s (18 atoms, 96 k-points, 6 steps) to 70 s (18 atoms, 288 k-points, 4 steps) on one H100 GPU, summing to 3.6 min.", "r²SCAN single point with band energies (18 atoms, 288 k-points, bands at 86 k-points, spin-polarised): 4.9 min on 4 vCPUs (Intel Xeon 6975P-C).", "Together these used 4.8 vCPU-hours and 4.0 min of an H100."]}}